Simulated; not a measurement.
{"material": "amorphous C₆₄B₁₈Si₁₈ at 2.051 g/cm³", "family": "covalent amorphous films", "design": {"base": "C", "second": "Si", "second_percent": 18, "third": "B", "third_percent": 18, "fourth": null, "fourth_percent": 0, "packing": 72}, "nominal_atomic_percent": {"B": 18.0, "C": 64.0, "Si": 18.0}, "method": "One cell of this glass, which learned potentials quenched from the melt and DFT then relaxed. One cell's values scatter about the glass's. Springs hindered gas molecules from forming while it was hot, and where there is Si they also hinder any O from bonding to C or H. The density is an input. So fast a quench leaves far more dangling bonds than a real film has, and the composition may really crystallise or unmix. VASP then calculated the cells in r²SCAN+rVV10 at one k-point, without spin. A learned potential proposes how the ions follow a strain or a field, and directions in which it slides are pinned. That can leave one cell's modulus a fifth too high. The moduli are Voigt's averages, an upper bound. Neighbours are counted within 0.4 Å of the sum of their covalent radii but not across four-membered rings, and their means are over the atoms other than hydrogen. The mean bond length averages each kind of bond's median, and leaves out bonds to hydrogen. The formation energy is from the elements' crystals and molecules, with no correction. The electrons' responses are plain r²SCAN's. The spectrum is of independent electrons on a finer mesh, with the empty bands raised by HSE06's shift. The index is at 633 nm, from ε∞ in a finite field, with that spectrum's dispersion.", "check_against_measurements": {"summary": "Against measurements on deposited films, at their measured densities, this method's mean error, and its root-mean-square error in a change, were: Young's modulus 15% high and 31% (9 cases, and 4 with no value); index 31% high and 76% (10 cases, and 7 with no value); dielectric constant κ 4% low and 23% (13 cases, and 1 with no value). Over amorphous materials of all sorts, they were 1% high and 2% for 50 bond lengths, and 1% high and 13% for 53 coordination numbers. The index did no better than predicting no change. No formation energy or thermal conductivity was compared.", "properties": {"Young's modulus": {"bar": "missed, with an error in a change of 31%, against a bar of 22% and 143% for predicting no change", "least_change_taken_as_resolved": "37%"}, "dielectric constant κ": {"bar": "missed, with an error in a change of 23%, against a bar of 15% and 40% for predicting no change", "least_change_taken_as_resolved": "27%"}, "mean bond length": {"bar": "missed, with an error in a change of 2.7% among films, against a bar of 2% and 22% for predicting no change", "least_change_taken_as_resolved": "4%"}, "mean coordination number": {"bar": "missed, with an error in a change of 13% (15% among films), against a bar of 10% and 69% for predicting no change", "least_change_taken_as_resolved": "17%"}}, "failed": {"refractive index": "an error in a change of 76%, against a bar of 3.5% and 18% for predicting no change"}}, "atoms_in_the_cell": {"B": 18, "C": 64, "Si": 18}, "density_g_per_cm3": 2.051, "youngs_modulus_gpa": 146.119, "mean_coordination": 3.38, "mean_bond_length_angstrom": 1.672, "formation_energy_ev_per_atom": 0.46, "pressure_gpa": -0.367, "bulk_modulus_gpa": 116.671, "shear_modulus_gpa": 56.58, "hse06_gap_between_levels_at_gamma_ev": 0.674, "failures": ["It gave no response to a field. The electrons didn't reach self-consistency."], "structure_from_the_learned_potential": {"cubic_cell_side_angstrom": 10.595, "positions_angstrom": {"B": [[1.407, 2.81, 7.898], [8.246, 3.016, 10.146], [10.509, 7.249, 2.035], [9.362, 2.173, 7.221], [3.101, 8.681, 6.294], [7.994, 5.766, 9.135], [6.512, 4.626, 3.713], [7.078, 9.158, 5.828], [3.849, 1.389, 6.913], [7.613, 8.299, 1.737], [3.072, 4.811, 4.503], [4.308, 8.693, 3.966], [5.332, 6.952, 2.189], [1.972, 1.024, 0.643], [9.175, 7.642, 6.063], [7.275, 2.498, 2.619], [5.598, 5.535, 9.195], [3.181, 4.91, 8.067]], "C": [[6.045, 6.528, 10.304], [6.502, 7.9, 2.753], [5.519, 8.912, 3.04], [9.869, 8.876, 6.805], [5.104, 6.694, 0.73], [5.64, 1.96, 0.733], [5.525, 10.129, 2.311], [8.237, 7.382, 0.652], [3.187, 2.998, 10.427], [1.687, 4.669, 5.185], [0.768, 9.663, 1.704], [0.753, 8.488, 2.5], [6.824, 4.705, 8.677], [7.836, 2.253, 6.88], [0.087, 5.704, 2.614], [0.542, 8.231, 9.443], [5.372, 5.591, 4.379], [2.788, 3.54, 7.531], [10.303, 9.951, 0.613], [6.302, 3.15, 3.535], [9.818, 0.711, 7.466], [7.865, 10.353, 6.406], [0.401, 0.422, 8.286], [9.201, 10.151, 6.861], [3.316, 5.494, 3.099], [6.828, 1.437, 1.408], [2.977, 9.136, 3.32], [6.752, 0.053, 1.847], [4.422, 8.748, 5.494], [1.55, 1.252, 7.842], [1.779, 8.406, 3.503], [7.772, 7.865, 5.534], [4.586, 6.067, 3.209], [9.745, 7.437, 0.653], [2.214, 7.479, 5.825], [5.551, 9.466, 5.748], [9.017, 10.477, 1.132], [8.834, 2.82, 2.552], [4.358, 3.646, 10.036], [4.492, 4.764, 5.216], [1.182, 5.289, 1.634], [2.553, 5.455, 1.857], [10.356, 8.629, 10.508], [2.45, 9.699, 7.175], [3.055, 10.189, 2.369], [4.322, 0.218, 2.012], [1.869, 10.53, 1.682], [3.224, 1.822, 0.553], [3.845, 2.926, 6.898], [7.466, 6.689, 10.309], [4.958, 3.733, 6.184], [2.639, 0.522, 7.331], [0.768, 4.935, 0.214], [9.476, 5.618, 8.89], [10.532, 3.301, 7.196], [4.128, 4.978, 9.303], [7.225, 1.012, 6.583], [5.652, 3.047, 10.351], [7.838, 5.394, 3.525], [4.411, 1.347, 1.124], [9.745, 6.096, 5.799], [7.915, 9.815, 1.641], [1.621, 7.439, 4.587], [6.875, 3.523, 9.741]], "Si": [[5.203, 2.467, 4.71], [1.407, 3.328, 9.979], [0.082, 6.515, 9.894], [0.509, 5.948, 4.443], [10.374, 5.188, 7.337], [8.647, 1.719, 0.991], [0.79, 9.214, 7.884], [8.45, 4.807, 5.254], [0.403, 0.801, 10.129], [6.852, 3.9, 6.897], [2.021, 5.846, 6.743], [6.998, 6.865, 4.245], [9.046, 4.759, 2.281], [9.314, 2.768, 4.353], [5.47, 0.629, 6.251], [9.488, 4.457, 10.474], [3.653, 5.728, 0.373], [0.648, 3.194, 5.509]]}}, "structure_relaxed_by_dft": {"cubic_cell_side_angstrom": 10.595, "positions_angstrom": {"B": [[1.407, 2.798, 7.911], [8.102, 3.013, 10.258], [10.506, 7.243, 2.095], [9.412, 2.181, 7.114], [3.108, 8.692, 6.352], [7.982, 5.72, 9.143], [6.589, 4.603, 3.678], [7.064, 9.198, 5.726], [3.81, 1.367, 6.878], [7.559, 8.303, 1.739], [3.135, 4.683, 4.464], [4.308, 8.77, 4.022], [5.37, 6.9, 2.2], [1.916, 0.991, 0.622], [9.132, 7.619, 6.086], [7.37, 2.525, 2.546], [5.585, 5.533, 9.172], [3.192, 4.916, 8.032]], "C": [[6.031, 6.519, 10.304], [6.478, 7.911, 2.789], [5.521, 8.958, 3.078], [9.812, 8.869, 6.875], [5.119, 6.66, 0.74], [5.583, 1.999, 0.788], [5.493, 10.153, 2.285], [8.205, 7.371, 0.678], [3.14, 2.992, 10.422], [1.745, 4.68, 5.208], [0.759, 9.627, 1.729], [0.741, 8.481, 2.562], [6.809, 4.696, 8.638], [7.892, 2.279, 6.755], [0.138, 5.692, 2.641], [0.509, 8.196, 9.505], [5.429, 5.525, 4.357], [2.824, 3.516, 7.548], [10.272, 9.918, 0.663], [6.393, 3.135, 3.489], [9.831, 0.712, 7.417], [7.857, 10.387, 6.31], [0.339, 0.44, 8.368], [9.178, 10.165, 6.841], [3.378, 5.375, 3.076], [6.765, 1.494, 1.454], [2.968, 9.198, 3.373], [6.707, 0.088, 1.832], [4.4, 8.786, 5.527], [1.516, 1.243, 7.885], [1.794, 8.426, 3.553], [7.726, 7.857, 5.538], [4.66, 5.946, 3.167], [9.731, 7.404, 0.728], [2.253, 7.471, 5.867], [5.542, 9.588, 5.564], [8.986, 10.458, 1.235], [8.953, 2.839, 2.493], [4.306, 3.708, 10.112], [4.547, 4.663, 5.197], [1.22, 5.267, 1.647], [2.587, 5.371, 1.845], [10.326, 8.607, 10.567], [2.42, 9.674, 7.265], [3.032, 10.2, 2.382], [4.281, 0.237, 2.011], [1.853, 10.496, 1.659], [3.161, 1.8, 0.519], [3.862, 2.891, 6.881], [7.477, 6.668, 10.318], [5.029, 3.694, 6.202], [2.598, 0.513, 7.358], [0.749, 4.911, 0.248], [9.467, 5.55, 8.913], [10.56, 3.297, 7.164], [4.108, 4.998, 9.263], [7.239, 1.05, 6.426], [5.591, 3.111, 10.424], [7.895, 5.424, 3.528], [4.36, 1.335, 1.105], [9.769, 6.113, 5.813], [7.86, 9.825, 1.664], [1.677, 7.446, 4.617], [6.799, 3.546, 9.766]], "Si": [[4.946, 2.622, 4.444], [1.41, 3.399, 9.917], [0.043, 6.481, 9.947], [0.566, 5.966, 4.461], [10.39, 5.182, 7.356], [8.943, 1.711, 0.929], [0.742, 9.218, 7.986], [8.506, 4.847, 5.227], [0.216, 0.885, 10.214], [6.87, 3.897, 6.855], [2.028, 5.851, 6.785], [6.955, 6.829, 4.26], [9.112, 4.773, 2.322], [9.347, 2.742, 4.326], [5.446, 0.801, 5.98], [9.451, 4.424, 10.523], [3.712, 5.586, 0.389], [0.655, 3.271, 5.476]]}}, "run_times": ["melt and quenches on learned NEPs in LAMMPS, and an anneal on PET-MAD-S 1.6, 6 runs (100 atoms): 2,706 to 5,186 s each on 4 vCPUs (AMD EPYC, Intel Xeon).", "r²SCAN+rVV10 relaxation in VASP, 5 runs (100 atoms): 382 to 1,026 s each on 16 vCPUs (AMD EPYC).", "r²SCAN response to a field in VASP, with no result, 2 runs: 48 to 3,192 s each on 16 vCPUs (AMD EPYC).", "r²SCAN+rVV10 elastic constants in VASP, 5 runs (100 atoms): 574 to 1,382 s each on 16 vCPUs (AMD EPYC, Intel Xeon).", "HSE06 levels in VASP, 3 runs (100 atoms): 76 to 89 s each on 16 vCPUs (AMD EPYC).", "r²SCAN optical spectrum in VASP, 3 runs (100 atoms): 255 to 426 s each on 16 vCPUs (AMD EPYC).", "r²SCAN response to a field in VASP (100 atoms): 1,974 s on 16 vCPUs (AMD EPYC).", "a step, with no result: 3,639 s on 16 vCPUs (AMD EPYC).", "r²SCAN+rVV10 force constants in VASP (100 atoms): 556 s on 16 vCPUs (AMD EPYC)."]}